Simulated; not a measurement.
{"formula": "Ba2OSe", "space_group": "P4/nmm", "property": "electric field gradients and quadrupole couplings", "method": {"name": "r²SCAN+rVV10", "program": "dft", "known_error": "In our tests on 74 crystals, 83 quadrupole couplings of various elements lay typically 10% from the measured ones, and within 25% four times in five, though small ones can be far off."}, "notes": ["The gradients are for atoms at rest. Vzz is the tensor's principal value of largest size. A coupling is the size of eQVzz/h, for the isotope's tabulated quadrupole moment Q (Stone, IAEA, INDC(NDS)-0833, 2021). A site's number counts its element's sites in the structure's order.", "The remaining notes are on the crystal's structure and ground state.", "The gap in r²SCAN+rVV10 is typically 20 to 30% too narrow, by our tests."], "structure": {"origin_choice": 2, "cell": {"a": 4.903, "c": 9.677}, "sites": [["Ba", "2a", 0.75, 0.25, 0], ["Ba", "2c", 0.25, 0.25, 0.3445], ["O", "2c", 0.25, 0.25, 0.0948], ["Se", "2c", 0.25, 0.25, 0.6996]], "relaxed_in": "r²SCAN+rVV10", "starting_structure": "a calculated one from the Alexandria database"}, "values": {"sites": {"Ba1": {"Vzz_1e21_V_per_m2": 12.0, "asymmetry": 0.0, "isotope": "137Ba", "quadrupole_coupling_size_MHz": 68.4, "highest_NQR_line_MHz": 34.2}, "Ba2": {"Vzz_1e21_V_per_m2": -17.1, "asymmetry": 0.0, "isotope": "137Ba", "quadrupole_coupling_size_MHz": 97.4, "highest_NQR_line_MHz": 48.7}, "O": {"Vzz_1e21_V_per_m2": -1.1, "asymmetry": 0.0, "Vzz_axis": "along c (towards a neighbouring Ba)", "isotope": "17O", "quadrupole_coupling_size_MHz": 0.68, "highest_NQR_line_MHz": 0.204}, "Se": {"Vzz_1e21_V_per_m2": -2.3, "asymmetry": 0.0}}}, "ground_state": {"method": "r²SCAN+rVV10", "program": "dft", "energy_above_hull_meV_per_atom": 29, "magnetic_order": "none"}, "notes_on_the_results": {"notes": ["By Löwdin's projections, O's p orbital along the axis of Vzz holds 1.67 electrons, and the two across it 1.65 each on average. These counts move charge from anions to cations, so they compare only between sites with like neighbours, and to about 0.03 electron. In our tests an imbalance of under 0.2 electron followed the gradient poorly."]}, "run_times": {"this_property": ["r²SCAN+rVV10 single point with electric field gradients (8 atoms, 192 k-points): 11 s on 4 vCPUs (AMD EPYC).", "r²SCAN+rVV10 single point (8 atoms, 192 k-points): 11 s on 4 vCPUs (AMD EPYC).", "Together these used 88 vCPU-seconds."]}}